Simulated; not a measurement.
{"formula": "BaNd2FeS5", "space_group": "I4/mcm", "property": "phonon spectrum", "method": {"name": "harmonic phonons by finite displacements in r²SCAN", "program": "Our DFT code for the forces and phonopy 4.13 for the interpolation, with our own scripts for the force constants and sums", "known_error": "Our tests against measurement had no spectrum whose electrons changed their state."}, "notes": ["Wavevectors q are in the reciprocal axes of the conventional cell.", "Our tests of these vibrations against measurement had no crystal with a partly filled 4f shell in the core.", "The remaining notes are on the crystal's structure and ground state.", "Nd is calculated as trivalent, with its 4f electrons held in the core, so their moment and levels are left out. Its PAW file is pslibrary's, regenerated with an added f projector that was set by agreement with VASP.", "r²SCAN can choose the wrong magnetic order, or give one to a crystal that really has none."], "caution": "Some of these results are doubtful; see the notes after them.", "structure": {"cell": {"a": 7.89, "c": 13.5}, "sites": [["Ba", "4a", 0, 0, 0.25], ["Nd", "8h", 0.1619, 0.6619, 0], ["Fe", "4b", 0, 0.5, 0.25], ["S", "4c", 0, 0, 0], ["S", "16l", 0.1484, 0.6484, 0.3643]], "relaxed_in": "r²SCAN", "starting_structure": "a calculated one from the Materials Project"}, "values": {"has_imaginary_modes": null, "highest_frequency_cm-1": null, "mean_frequency_cm-1": null, "zero_point_energy_meV_per_atom": null, "vibrational_entropy_J_per_K_mol_atoms": null, "isochoric_heat_capacity_J_per_K_mol_atoms": null}, "ground_state": {"method": "r²SCAN", "program": "our DFT code", "energy_above_hull_meV_per_atom": 17, "magnetic_order_without_4f_moments": "antiferromagnetic"}, "notes_on_the_results": {"notes": ["Those differ slightly, which adds to the error of any difference between the runs, and can by itself fail a check.", "The spectrum isn't settled, since shifts of the atoms by about 0.003 Å changed the energy or the moments by more than harmonic forces allow.", "So the following numbers, which the forces give all the same, don't count as values. They may be far off, and show neither that the crystal is stable nor that it would distort. They were found by frozen waves at 5 distinct wavevectors, interpolated by phonopy from a superlattice that is at least 15 Å across. Its magnetic state has less symmetry than its space group, as has any distortion that comes with it, which can split modes, and where it makes two kinds of one named point, the softer is listed. The lowest mode is 1066i cm⁻¹ at Γ.", "At Γ the optical modes are at 1066i, 69, 69, 70, 78 (×2), 81, 82 (×2), 86, 95, 99 (×2), 116, 127, 127, 128, 129, 129, 130, 134, 134, 143, 144, 156, 156, 158, 160, 164, 174, 174, 178, 185, 185, 194, 216, 216, 222, 222, 223, 253, 254, 273, 304, 355, 355, 356, 372, 372, 373 and 393 cm⁻¹. The whole spectrum's top is 629 cm⁻¹.", "On the zone's boundary, where a wave doubles the cell, the lowest mode at each point is 1033i cm⁻¹ at q = (1/2, 1/2, 0), 420i cm⁻¹ at q = (0, 0, 1) and 53 cm⁻¹ at q = (1/2, 0, 1/2).", "With every imaginary mode, which is 7.5% of all, taken as a real one of the same size, the sums over the zone give a mean frequency of 187 cm⁻¹, a zero-point energy of 34.7 meV per atom, and at 298 K an entropy of 33.5 and a heat capacity of 22.9 J/(K·mol of atoms).", "The remaining notes are on the crystal's structure and ground state.", "Calculated moments can open a gap as narrow as this crystal's in one that is really a metal, as r²SCAN's do in TaSe₂, though a real gap may also be wider."]}, "run_times": {"this_property": ["Our DFT code, r²SCAN single point, 58 runs (spin-polarised): from 39 s (36 atoms, 108 k-points) to 18 min (72 atoms, 54 k-points) on 16 vCPUs, summing to 7.9 h.", "Our DFT code, r²SCAN single point, 19 runs (72 atoms, 54 k-points, spin-polarised): 50 min to 2.8 h each on 16 vCPUs (Intel Xeon), summing to 32 h.", "phonopy, phonon spectrum and thermal properties from given force constants (18 atoms): 3 s on 4 vCPUs (AMD EPYC).", "Together these used 638 vCPU-hours."]}}